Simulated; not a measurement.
{"formula": "Rb2YInI6", "space_group": "R3", "property": "Bader charges", "method": {"name": "r²SCAN+rVV10, with Bader's analysis of the density", "program": "our DFT code", "known_error": "In our tests on over 100 crystals, our DFT code's and VASP's mean charges of an element differed by 0.01 e in the median, and by about 0.3 e at most, in perchlorates, where our DFT code's match a calculation with all the electrons."}, "notes": ["A Bader charge is not an oxidation state: in a salt it's usually smaller, and in an alloy it also counts how the atoms share the space.", "Our own script averages the atoms' charges, and gives any maximum of the density on a bond between two like atoms of a non-metal or metalloid to those atoms.", "The values leave out spin–orbit coupling.", "The remaining notes are on the crystal's structure and ground state.", "The gap of a halide in r²SCAN+rVV10 is typically 25 to 35% too narrow, by our tests."], "values": {"mean_charges_e": {"Rb": 0.86, "Y": 1.97, "In": 0.65, "I": -0.72}, "mean_basin_volumes_Å3": {"Rb": 32.2, "Y": 15.9, "In": 31.1, "I": 56.1}}, "structure": {"cell": {"a": 8.899, "c": 20.082}, "sites": [["Rb", "3a", 0, 0, 0], ["Rb", "3a", 0, 0, 0.4837], ["Y", "3a", 0, 0, 0.7202], ["In", "3a", 0, 0, 0.2254], ["I", "9b", 0.0242, 0.4187, 0.4694], ["I", "9b", 0.084, 0.7132, 0.2984]], "relaxed_in": "r²SCAN+rVV10", "starting_structure": "a calculated one from the Alexandria database"}, "ground_state": {"method": "r²SCAN+rVV10", "program": "our DFT code", "energy_above_hull_meV_per_atom": 44, "magnetic_order": "none"}, "notes_on_the_results": {"notes": ["The basins leave out 2% of the cell, where the density is under 0.001 electrons per bohr³."]}, "run_times": {"this_property": ["Our DFT code, r²SCAN+rVV10 single point with Bader charges (10 atoms, 98 k-points): 65 s on 4 vCPUs (Intel Xeon)."]}}